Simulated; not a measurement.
{"formula": "HoAgTe2", "space_group": "P-42_1m", "property": "Seebeck coefficient against doping and temperature", "of": {"carriers": "holes"}, "method": {"name": "Boltzmann equation at a constant relaxation time, on HSE06's bands without spin–orbit coupling, as our own script fitted them to its levels and r²SCAN's", "program": "Our DFT code and BoltzTraP2 26.3.1", "known_error": "In our only tests with gaps over 1 eV in r²SCAN, on three oxides and TiCoSb, whose gaps reach 2.2 eV, it fell short of all 14 measured coefficients, typically by a third. Those tests were with spin–orbit coupling."}, "notes": ["BoltzTraP2 interpolated the bands from 181 k-points that symmetry leaves distinct, and misses further points near the edges by about 2 meV.", "Each mass is that of one parabolic band with as many holes and the same conductivity or Seebeck coefficient.", "The values without an axis are for grains of all orientations side by side.", "While one sign of carrier conducts, the coefficient depends on how the relaxation time changes with energy, and not on its length. The second set of values has scattering in proportion to the density of states, which in doped crystals missed measurements by more, nearly always falling short, and sometimes had the wrong sign.", "Doping only moves the Fermi level in the static crystal's bands, which is crude at 10²¹ per cm³. Phonon drag and polarons are left out, and whether the crystal can be so doped or so heated isn't calculated.", "The remaining notes are on the crystal's structure and ground state.", "Ho is calculated as trivalent, with its 4f electrons held in the core, so their moment and levels are left out. Its PAW file is pslibrary's, regenerated with an added f projector that was set by agreement with VASP.", "r²SCAN+rVV10 puts Cu's and Ag's filled d levels too high, so such a compound's gap is typically 0.6 to 1.1 eV too narrow, and can close.", "The ground state's values with spin–orbit coupling are our DFT code's without it, plus the changes that VASP finds in r²SCAN, since our DFT code can't add it with our PAW files that hold 4f electrons in the core."], "caution": "Some of these results are doubtful; see the notes after them.", "structure": {"cell": {"a": 7.072, "c": 4.604}, "sites": [["Ag", "2a", 0, 0, 0], ["Ho", "2c", 0, 0.5, 0.1961], ["Te", "4e", 0.2028, 0.7028, 0.7096]], "relaxed_in": "r²SCAN+rVV10", "starting_structure": "a calculated one from the Materials Project"}, "values": {"net_doping_per_cm3": [1e+18, 1e+19, 1e+20, 1e+21], "seebeck_coefficient_microvolt_per_K": {"300 K": [373, 186, 71, 41], "600 K": [485, 293, 149, 83], "900 K": [580, 386, 221, 123]}, "seebeck_coefficient_with_scattering_by_density_of_states_microvolt_per_K": {"300 K": [320, 139, 9, -3], "600 K": [406, 213, 50, 1], "900 K": [467, 271, 95, 10]}, "seebeck_coefficient_by_axis_microvolt_per_K": {"a": {"300 K": [373, 186, 74, 43], "600 K": [489, 297, 156, 86], "900 K": [589, 395, 230, 125]}, "c": {"300 K": [372, 186, 66, 37], "600 K": [479, 286, 137, 78], "900 K": [566, 372, 205, 118]}}, "conductivity_over_relaxation_time_1e18_per_ohm_m_s": {"300 K": [0.07, 0.69, 5.9, 44], "600 K": [0.064, 0.63, 5.7, 42], "900 K": [0.056, 0.56, 5.2, 39]}, "conductivity_over_relaxation_time_by_axis_1e18_per_ohm_m_s": {"a": {"300 K": [0.063, 0.62, 5.4, 46], "600 K": [0.058, 0.57, 5.3, 44], "900 K": [0.053, 0.53, 5.0, 41]}, "c": {"300 K": [0.084, 0.82, 7.0, 40], "600 K": [0.075, 0.74, 6.4, 39], "900 K": [0.063, 0.62, 5.5, 37]}}, "undoped_seebeck_coefficient_microvolt_per_K": {"900 K": 55}, "undoped_seebeck_coefficient_with_scattering_by_density_of_states_microvolt_per_K": {"900 K": 499}, "undoped_seebeck_coefficient_by_axis_microvolt_per_K": {"a": {"900 K": 324}, "c": {"900 K": -221}}, "undoped_conductivity_over_relaxation_time_1e18_per_ohm_m_s": {"900 K": 0.00093}, "undoped_conductivity_over_relaxation_time_by_axis_1e18_per_ohm_m_s": {"a": {"900 K": 0.0007}, "c": {"900 K": 0.0014}}, "undoped_carriers_of_each_sign_per_cm3": {"900 K": 9000000000000000.0}, "fermi_level_below_the_valence_band_top_eV": {"300 K": [-0.05, 0.03, 0.18, 0.44], "600 K": [-0.15, -0.03, 0.14, 0.42], "900 K": [-0.3, -0.11, 0.1, 0.39]}, "conductivity_mass_in_electron_masses": {"300 K": [0.4, 0.41, 0.47, 0.64], "600 K": [0.44, 0.45, 0.5, 0.67], "900 K": [0.5, 0.51, 0.55, 0.71]}, "seebeck_mass_in_electron_masses": {"300 K": [0.39, 0.39, 0.53, 1.4], "600 K": [0.47, 0.48, 0.65, 1.5], "900 K": [0.65, 0.67, 0.82, 1.5]}, "highest_power_factor_over_relaxation_time_1e10_W_per_m_K2_s": {"300 K": 7.5, "600 K": 29, "900 K": 60}, "doping_at_that_power_factor_per_cm3": {"300 K": 1e+21, "600 K": 1e+21, "900 K": 1e+21}, "seebeck_coefficient_at_that_power_factor_microvolt_per_K": {"300 K": 41, "600 K": 83, "900 K": 123}, "with_a_coefficient_of_at_least_100_microvolt_per_K": {"highest_power_factor_over_relaxation_time_1e10_W_per_m_K2_s": {"300 K": 2.6, "600 K": 23}, "doping_at_that_power_factor_per_cm3": {"300 K": 2e+19, "600 K": 5e+20}, "seebeck_coefficient_at_that_power_factor_microvolt_per_K": {"300 K": 128, "600 K": 100}}, "gap_of_these_bands_eV": 1.42}, "ground_state": {"method": "r²SCAN+rVV10", "program": "our DFT code", "energy_above_hull_meV_per_atom": 0, "magnetic_order_without_4f_moments": "none"}, "notes_on_the_results": {"notes": ["The bands are r²SCAN's, corrected by a fit to HSE06's own levels at 55 k-points. Near the edges the fit misses a point that is left out of it by about 8 meV, on average.", "The bands have a gap of 1.42 eV, against a gap of 1.07 eV in r²SCAN. The 4f electrons of Ho are held in the core. That leaves out their moments, which would scatter the carriers, and their levels, which may lie in the gap and trap them.", "Within 0.3 eV of their top, the valence bands have maxima at Γ (one valley) and at Γ (one valley, shared by 2 bands, 0.20 eV lower).", "These bands leave out spin–orbit coupling, which our DFT code can't give with the PAW files that we made to hold 4f in the core. It would change the coefficient wherever it splits or moves a band's edge. In VASP's r²SCAN, the bands have a gap of 1.01 eV with it, and a gap of 1.08 eV without.", "The undoped values hang on the gap, and the coefficient above all on the assumption that electrons and holes have the same relaxation time. At 900 K they hold only for a perfect crystal, since a real one's defects can outnumber so few carriers. At 300 and 600 K the gap is too wide for the sums to give them.", "The highest power factor is sought among the dopings of 10¹⁷ to 10²¹ per cm³ that give the coefficient the carriers' own sign, and leave the Fermi level within 0.5 eV of the gap. At 300, 600 and 900 K it is still rising at one of those limits. At 300 and 600 K its coefficient is under 100 μV/K in size, so the carriers' own conduction of heat would leave a poor thermoelectric.", "The remaining notes are on the crystal's structure and ground state.", "Learned potentials relaxed some other structures of this formula and put them higher, and DFT didn't calculate them, so one may still be lower."]}, "run_times": {"this_property": ["Our DFT code, r²SCAN single point, 2 runs (8 atoms): 6 s (48 k-points) and 10 s (160 k-points) on 4 vCPUs (Intel Xeon).", "Our DFT code, r²SCAN single point with band energies, 11 runs (8 atoms, 48 k-points): from 10 s (bands at 6 k-points) to 48 s (bands at 87 k-points) on 4 vCPUs (Intel Xeon), summing to 3.7 min.", "Gaussian-process model of a hybrid's correction to the bands, 4 runs: 1 s each on 4 vCPUs (AMD EPYC), summing to 4 s.", "Our DFT code, HSE06 single point with band energies, 3 runs (8 atoms, 45 k-points, light settings): from 85 s (bands at 14 k-points) to 2.7 min (bands at 18 k-points) on 16 vCPUs (AMD EPYC), summing to 5.8 min.", "BoltzTraP2, band interpolation and Boltzmann transport (8 atoms, 9 bands, 181 irreducible k-points): 7 s on 4 vCPUs (AMD EPYC).", "BoltzTraP2, band interpolation and search for valleys (8 atoms, 9 bands, 181 irreducible k-points): 7 s on 4 vCPUs (AMD EPYC).", "Together these used 1.8 vCPU-hours."]}}